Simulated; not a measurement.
{"formula": "SrCaTeSe", "space_group": "R3m", "property": "point defect", "of": {"defect": "N on Te's site"}, "method": {"name": "r²SCAN+rVV10 supercell at one k-point, searched from several starting structures in PBEsol, corrected for its size, and set against HSE06's band edges", "program": "VASP 6.6.1, with our DFT code for the band edges and the permittivity, and pydefect 0.10.1 for the correction", "known_error": "Twenty-four acceptors' levels were 0.26 eV from measured ones on average, and mostly too deep, and localised holes were up to 0.8 eV too deep; formation energies were 0.5 eV off for Schottky and Frenkel pairs, nearly all in halides, and a like calculation of neutral oxygen vacancies was 0.8 eV off."}, "notes": ["Charges from +1 to −1 were calculated, in a supercell of 48 atoms whose images lie 11.8 Å apart. There, at one mean-value k-point, away from Γ, VASP relaxed eight defect structures with PBEsol, and then, with r²SCAN+rVV10, the best at each charge that the defect held. A relaxation stops, often at its first step in the second functional, once it is predicted to gain under 4 meV more in the first or 8 meV in the second, and that gain is counted. One that runs out of steps may have up to 50 meV left. The size correction (after Kumagai and Oba) uses a static permittivity of 10.8 to 10.9 by axis.", "N₂ is taken as no richer than at 1000 K and 1 bar, and all else is at 0 K.", "The remaining notes are on the crystal's structure and ground state.", "The gap in r²SCAN+rVV10 is typically 20 to 30% too narrow, by our tests.", "With spin–orbit coupling a gap in r²SCAN+rVV10 is usually too narrow, so it needn't be nearer the real one than the gap without."], "caution": "Some of these results are doubtful; see the notes after them.", "structure": {"cell": {"a": 4.442, "c": 21.86}, "sites": [["Sr", "3a", 0, 0, 0], ["Ca", "3a", 0, 0, 0.4895], ["Te", "3a", 0, 0, 0.2401], ["Se", "3a", 0, 0, 0.7486]], "relaxed_in": "r²SCAN+rVV10", "starting_structure": "a calculated one from the Alexandria database"}, "values": {"host_band_gap_eV": 2.41, "stable_charges": [0, -1], "further_charges_may_be_stable": true, "transition_levels": [{"charges": "0/-1", "above_valence_band_eV": 0.66, "below_conduction_band_eV": 1.75, "kind": "hole localised at the defect"}], "formation_energy_with_fermi_level_at_valence_band_top_eV": {"0": 2.37, "-1": 3.03}, "formation_energy_with_fermi_level_in_mid_gap_eV": 1.82, "growth_for_these_energies": {"favours_the_defect": "most", "chemical_potentials_from_elements_at_0_K_eV": {"N": -1.03, "Te": -2.85}, "in_equilibrium_with": ["the phases into which the crystal would decompose, in its place", "N₂ gas at 1000 K and 1 bar", "solid CaSe from the Materials Project", "solid SrTe from the Materials Project", "solid SrSe from the Materials Project", "solid Ca₆N₂Te₃ from the Materials Project"]}, "unpaired_electrons": {"0": 1, "-1": 0}, "capture_of_a_carrier": {"charge_before": 0, "captures": "electron", "zero_phonon_line_eV": 1.75, "relaxation_energy_eV": 0.68, "mean_phonon_energy_meV": 20, "huang_rhys_factor": 34.7, "classical_barrier_to_nonradiative_capture_eV": 0.42, "emission_peak_if_radiative_eV": 1.07, "emission_width_at_300_K_eV": 0.45}}, "ground_state": {"method": "r²SCAN+rVV10", "program": "our DFT code", "energy_above_hull_meV_per_atom": 42, "magnetic_order": "none"}, "notes_on_the_results": {"notes": ["Aligned by the mean electrostatic potential, HSE06's valence-band top lies 0.25 eV below r²SCAN+rVV10's, and its conduction-band bottom 0.17 eV above r²SCAN+rVV10's, whose gap is 1.98 eV with the supercell's settings. These values leave out spin–orbit coupling, which narrows the ground state's gap by 0.24 eV. Unless it is said below, a deep level stays put while those edges move, so its depth changes by that edge's shift.", "At the level (0/−1) the hole is localised on a single N (one with 3 Ca and 3 Sr neighbours). Its energy is taken from the orbital that it empties, in the distorted cell with that orbital filled, since r²SCAN would spread it out, and moves with the valence-band top from r²SCAN to HSE06. It isn't known whether the defect can turn positive, since no starting structure put a second hole into the first one's distortion.", "At a charge of −1, it has 3 Ca at 2.42 Å and 3 Sr at 2.99 to 3.04 Å, where Te had 3 Ca at 3.15 Å and 3 Sr at 3.28 Å. At a charge of 0 the defect has the localised hole. 75% of its orbital is on one N, with 9% on one Ca nearby. The N's 3 bonds to Ca, of 2.42 Å, change by between −0.01 and +0.13 Å, and its 3 bonds to Sr, of 2.99 to 3.04 Å, lengthen by between 0.31 and 0.37 Å. The N moves 0.19 Å relative to those neighbours.", "These energies put the crystal 42 meV per atom above its competing phases of other formulas, so it is taken as level with them, which narrows the chemical potentials' range or fixes them.", "At a charge of 0 the defect can capture an electron from the conduction-band bottom, which frees 1.75 eV. The atoms then move, by 4.9 amu^½ Å in mass-weighted distance, and give 0.68 eV to phonons, so the emission peaks at 1.07 eV. Of that relaxation, 0.19 eV is the correction for the cell's size, mostly for the ions' polarisation beyond it. The motion and its forces are only those within the cell. By the forces that set off that motion, the phonons' mean energy is 20 meV, and so the Huang–Rhys factor is 35. That makes the band 0.27 eV wide at half its height in the cold, and 0.45 eV at 300 K. The two states' parabolas cross 0.42 eV up, which is the classical barrier to capture without light. Any error in HSE06's gap passes into these energies. Stiff modes rule the phonons' mean energy, so the Huang–Rhys factor is a lower bound. In our tests in GaN, this method's emission peaks were 0.15 to 0.9 eV too low.", "Only the nearest neighbours are listed, so longer bonds may be left out. HSE06 often makes so wide a gap too narrow, by a few tenths of an eV or, in the widest, by over 2 eV, so levels may lie further from one edge or both than is given, and one just inside the true gap may be missed. The edges' error also passes into the formation energies of charged states, and of those with a shallow or localised carrier."]}, "run_times": {"this_property": ["Our DFT code, r²SCAN single point, 2 runs (4 atoms): 6 s (108 k-points) and 10 s (338 k-points) on 4 vCPUs (AMD EPYC).", "Our DFT code, r²SCAN single point with band energies, 2 runs (4 atoms, 108 k-points): 8 s (bands at 8 k-points) and 13 s (bands at 69 k-points) on 4 vCPUs (AMD EPYC).", "Our DFT code, HSE06 single point (4 atoms, 108 k-points): 14 s on 16 vCPUs (AMD EPYC).", "Our DFT code, r²SCAN single point with band energies (4 atoms, 196 k-points, bands at 4 k-points): 7 s on 4 vCPUs (AMD EPYC).", "Our DFT code, r²SCAN DFPT Γ-point phonons, permittivity and Born charges with their ground state (4 atoms, 108 k-points, further k-points of its own for the field's response): 47 s on 4 vCPUs (AMD EPYC).", "pydefect, finite-size charge corrections, 13 runs: 1 to 3 s each on 4 vCPUs (AMD EPYC), summing to 25 s.", "Its runs, timed or not, include those on the perfect crystal, and any on an element, but not those behind its hull of competing phases."]}}